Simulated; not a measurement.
{"formula": "Ni12Sn3Si", "space_group": "P4/mmm", "property": "Mössbauer parameters", "of": {"nucleus": "119Sn"}, "method": {"name": "r²SCAN", "program": "dft", "known_error": "In our tests its isomer shifts missed 27 measured ones by 0.12 mm/s on average, and its splittings were typically a quarter off, and too large for tin(II)."}, "notes": ["The parameters are for atoms at rest. Velocities are for the γ ray of 23.87 keV. The splitting has the sign of eQVzz, for the excited level's tabulated quadrupole moment Q of −132 mb (Stone, IAEA, INDC(NDS)-0833, 2021). A site's number counts its element's sites in the structure's order.", "The hyperfine field rests on the calculated magnetic order, leaves out its orbital and dipolar parts, and isn't given as a value. At Sb in Pd₂MnSb it was 15% too large (Phys. Rev. C 13, OSTI 7362589).", "The isomer shift is against CaSnO₃ or SnO₂, from the density at the nucleus by a straight line that is fitted to the measured shifts of 27 sites. How well it ranks similar crystals hasn't been tested.", "Spin–orbit coupling is left out, which can move the gradients at and beside Sn. In our tests it moved some heavy elements' by next to nothing, and Bi's in Bi₂Se₃ by over half.", "The gradients are those of the magnetic state, whose order, uneven filling of the orbitals or slight distortion can give a site a gradient or an asymmetry that the structure's symmetry forbids."], "caution": "The crystal's structure or ground state is in some doubt; see the notes after the results.", "structure": {"cell": {"a": 3.647, "c": 14.448}, "sites": [["Ni", "1a", 0, 0, 0], ["Ni", "1b", 0, 0, 0.5], ["Ni", "2g", 0, 0, 0.2587], ["Ni", "4i", 0, 0.5, 0.1292], ["Ni", "4i", 0, 0.5, 0.3896], ["Sn", "1c", 0.5, 0.5, 0], ["Sn", "2h", 0.5, 0.5, 0.258], ["Si", "1d", 0.5, 0.5, 0.5]], "relaxed_in": "r²SCAN", "starting_structure": "a calculated one from the Alexandria database"}, "values": {"sites": {"Sn1": {"isomer_shift_mm_per_s": 1.4, "quadrupole_splitting_mm_per_s": -0.01, "Vzz_1e21_V_per_m2": 0.164, "asymmetry": 0, "Vzz_axis": "along c", "contact_hyperfine_field_T": null}, "Sn2": {"isomer_shift_mm_per_s": 1.43, "quadrupole_splitting_mm_per_s": -0.16, "Vzz_1e21_V_per_m2": 1.88, "asymmetry": 0, "Vzz_axis": "along c", "contact_hyperfine_field_T": null}}, "mean_isomer_shift_mm_per_s": 1.42}, "ground_state": {"method": "r²SCAN", "program": "dft", "energy_above_hull_meV_per_atom": 13, "magnetic_order": "ferromagnetic", "kind_of_order_is_decided_in_this_method": false}, "notes_on_the_results": {"notes": ["At Sn1 the calculation gives a contact hyperfine field of −1.4 T, counted as positive along the crystal's net spin moment.", "At Sn2 the calculation gives a contact hyperfine field of −1.3 T, counted as positive along the crystal's net spin moment.", "By Löwdin's projections, Sn1's valence shell holds 1.47 s and 3.03 p electrons, of which the p orbital along the axis of Vzz holds 1.02 electrons, and the two across it 1.00 each on average; Sn2's valence shell holds 1.47 s and 3.02 p electrons, of which the p orbital along the axis of Vzz holds 1.00 electrons, and the two across it 1.01 each on average. These counts move charge from anions to cations, so they compare only between sites with like neighbours, and to about 0.03 electron. In our tests an imbalance of under 0.2 electron followed the gradient poorly. In a few test crystals an s electron was worth about +3.6 mm/s of shift, and a p electron −0.4.", "The remaining notes are on the crystal's structure and ground state.", "The magnetic order is undecided, since the lowest states are too close to rank with confidence. DFT often gives a metal weak moments that the real one lacks, so this one's may not be real."]}, "run_times": {"this_property": ["r²SCAN single point with electric field gradients, 2 runs (16 atoms, spin-polarised): 66 s (484 k-points) and 99 s (972 k-points) on 16 vCPUs (AMD EPYC).", "r²SCAN single point (16 atoms, 1,296 k-points, spin-polarised): 2.5 min on 16 vCPUs (AMD EPYC).", "Together these used 85 vCPU-minutes."]}}